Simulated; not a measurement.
{"material": "amorphous Si₉₀Al₁₀ oxynitride with 20% N", "nominal_atomic_percent": {"Al": 3.61, "N": 12.79, "O": 51.15, "Si": 32.46}, "how_its_cells_were_made": "The learned potential PET-MAD-S 1.6 cooled 6 melts of about 99 atoms (starting temperature 4100 to 4400 K) at 91 to 98 K/ps, with its pressure corrected to DFT's, to 45% of their starting temperature, and then to 300 K in a few ps. VASP, in r²SCAN+rVV10 without spin, then relaxed each glass's atoms and volume at 0 K. Springs kept the hot anions from pairing. So fast a quench leaves more disorder than a real glass has, and the composition may really crystallise or unmix.", "cell": "Number 5 of 6. One cell's values scatter about the glass's.", "atoms_in_the_cell": {"Al": 4, "N": 14, "O": 53, "Si": 34}, "structure": {"method": "A learned potential's quench, last relaxed in r²SCAN+rVV10 by our DFT code.", "cubic_cell_side_angstrom": 11.272, "positions_angstrom": {"Al": [[5.15, 5.15, 2.89], [4.92, 1.89, 8.2], [3.63, 7.02, 10.67], [1.1, 8.02, 0.89]], "N": [[8.99, 9.56, 0.56], [1.8, 2.46, 2.05], [8.66, 7.74, 2.77], [8.29, 5.75, 4.11], [11.03, 9.8, 6.84], [4.37, 9.37, 2.79], [1.9, 7.81, 2.56], [6.26, 10.4, 1.0], [6.53, 5.82, 1.65], [6.73, 9.42, 9.69], [11.04, 6.83, 4.2], [9.89, 2.93, 2.22], [4.49, 1.34, 0.76], [0.99, 4.13, 3.77]], "O": [[3.76, 4.09, 2.81], [9.18, 4.97, 8.19], [8.72, 10.14, 5.41], [1.79, 6.07, 8.39], [0.2, 4.43, 1.09], [9.26, 2.49, 7.45], [7.75, 0.21, 7.69], [5.43, 0.58, 3.11], [3.81, 5.33, 10.53], [1.75, 10.21, 8.9], [3.84, 11.08, 5.0], [10.72, 7.57, 0.81], [1.32, 9.65, 0.34], [8.35, 11.1, 10.13], [11.02, 11.08, 10.17], [1.63, 0.39, 6.1], [4.83, 0.46, 9.27], [9.77, 0.87, 0.81], [1.13, 9.48, 4.61], [9.09, 5.43, 1.53], [2.86, 0.17, 2.53], [4.1, 8.12, 9.4], [4.29, 3.0, 9.36], [6.14, 7.6, 7.86], [7.98, 4.02, 6.04], [2.89, 2.27, 4.62], [10.87, 5.78, 9.93], [9.4, 3.84, 10.73], [10.68, 0.4, 4.87], [4.11, 7.86, 0.97], [5.32, 5.15, 8.31], [7.32, 1.68, 1.48], [3.78, 1.61, 6.97], [3.9, 6.61, 6.72], [10.57, 4.6, 5.93], [10.8, 9.17, 2.76], [1.81, 7.08, 10.8], [6.21, 4.4, 10.62], [3.97, 10.11, 11.16], [8.75, 9.15, 7.98], [2.34, 0.69, 10.95], [1.95, 8.27, 7.03], [1.66, 5.84, 5.78], [6.13, 4.24, 4.02], [8.76, 0.44, 3.18], [5.95, 7.1, 10.62], [0.19, 8.11, 8.96], [8.11, 1.39, 5.46], [8.21, 6.1, 10.42], [4.35, 6.65, 3.39], [6.3, 5.98, 5.93], [6.47, 2.33, 7.53], [9.19, 7.75, 5.81]], "Si": [[6.78, 5.79, 11.22], [5.41, 6.3, 7.2], [3.05, 1.07, 5.7], [4.85, 4.44, 9.7], [7.44, 9.93, 11.17], [2.82, 1.31, 1.38], [5.71, 8.09, 9.32], [0.64, 8.27, 3.61], [9.74, 8.48, 1.7], [0.36, 3.38, 2.33], [3.58, 7.82, 2.67], [8.91, 1.54, 2.01], [7.14, 4.94, 5.03], [4.76, 9.45, 1.13], [7.84, 1.72, 7.04], [2.34, 6.69, 6.97], [1.31, 10.65, 10.4], [9.31, 7.1, 4.31], [0.92, 9.14, 7.93], [7.83, 10.27, 8.68], [2.53, 3.32, 3.45], [9.45, 9.19, 6.51], [0.82, 6.71, 9.52], [0.51, 10.67, 5.54], [9.37, 5.18, 9.77], [9.87, 4.17, 0.98], [5.95, 0.81, 1.6], [9.73, 10.93, 11.09], [9.06, 0.3, 4.75], [9.35, 4.04, 6.88], [0.4, 5.33, 4.9], [4.1, 0.39, 10.64], [7.99, 6.15, 2.46], [4.12, 10.91, 3.45]]}}, "density": {"method": "The volume that VASP's r²SCAN+rVV10 gave after the learned potential's quench.", "known_error": "It was 4% from the measured density (root mean square) in 45 oxide glasses and dense films.", "g_per_cm3": 2.44}, "thermal_conductivity": {"method": "Calculated by the harmonic theory of Allen and Feldman, in r²SCAN+rVV10 without spin, by our plane-wave PAW DFT code. That relaxed the cell's atoms again at its volume, to 0.003 eV/Å, and found its force constants by perturbation theory, at 500 eV and Γ. They were interpolated to 4×4×4 wavevectors, with the long-ranged forces of the Born charges. A mode's diffusivity sums its couplings to the others by the heat flux, and we gave that sum's delta function a Gaussian's standard deviation of 1.5 meV, which is four spacings of the lower half of the modes. The modes have Bose–Einstein statistics, and the structure is frozen at every temperature. Anharmonicity, the long free paths of sound waves, any electrons' heat and a film's interfaces are left out.", "known_error": "It usually reads low, and it failed its check on films. For about 55 bulk oxide glasses at room temperature, it gave a median 0.8 of the measured value, and 0.65 to 1.1 for eight in ten. About a quarter of those were measured as diffusivities, which we multiplied by our own heat capacities. For 19 oxide and nitride films the median was 0.8 too, but that range was 0.5 to 1.6, and it predicted the changes between one laboratory's films no better than assuming none. In–Zn and In–Ga–Zn oxides read 0.45 to 0.75, and no oxide of Hf or Zr could be checked. Other temperatures are nearly unchecked, and the cold values can be much lower still, as Si₃N₄'s was at 100 K.", "at_300_k_w_per_m_k": 0.964, "along_x_y_and_z_at_300_k_w_per_m_k": [1.06, 0.786, 1.05], "by_temperature_w_per_m_k": {"100 K": 0.429, "150 K": 0.629, "200 K": 0.775, "250 K": 0.882, "300 K": 0.964, "400 K": 1.08, "500 K": 1.15, "600 K": 1.19}}, "dielectric_response": {"method": "Perturbation theory in r²SCAN+rVV10 by our DFT code, on a shifted 2×2×2 mesh, with the ions' part from the harmonic modes at Γ. One soft mode can dominate that part in a cell.", "known_error": "These weren't themselves checked against measurements. In 356 oxide cells both constants were a median 2% above those of a method in VASP, whose static constant erred by about 25% against measured oxides. That one was 1.6 to 1.8 times too high for five of nine films with much La or Zr, and only 0.4 to 0.6 of the four highest measured constants, those of Nb₂O₅, SrTa₂O₆, LaLuO₃ and a bismuth borate.", "electronic_dielectric_constant": 2.52, "static_dielectric_constant": 4.86, "mean_born_charges_e": {"Al": 2.73, "N": -2.01, "O": -1.69, "Si": 3.14}}, "run_times": ["r²SCAN+rVV10 relaxation, perturbation theory with a field and Allen–Feldman sums in our DFT code (105 atoms): 447 s on 16 vCPUs (AMD EPYC)."]}